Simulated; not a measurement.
{"formula": "ZrRu2IrB", "space_group": "P4/mmm", "property": "Mössbauer parameters", "of": {"nucleus": "99Ru"}, "method": {"name": "r²SCAN", "program": "dft", "known_error": "In our tests its isomer shifts missed 11 measured ones by 0.06 mm/s on average, of a range of 1.9."}, "notes": ["The parameters are for atoms at rest. Velocities are for the γ ray of 89.4 keV. The coupling is eQVzz, for the excited level's tabulated quadrupole moment Q of +231 mb (Stone, IAEA, INDC(NDS)-0833, 2021).", "The isomer shift is against Ru metal, from the density at the nucleus by a straight line that is fitted to the measured shifts of 11 sites. Four of those are complex ions, which we calculated in salts of our own choice. We haven't compared this nucleus's calculated couplings with measured ones.", "Spin–orbit coupling is left out, which can move the gradients at and beside Ir. In our tests it moved some heavy elements' by next to nothing, and Bi's in Bi₂Se₃ by over half.", "Where the asymmetry is near 1, the signs and Vzz's axis say little."], "values": {"sites": {"Ru": {"isomer_shift_mm_per_s": -0.27, "quadrupole_coupling_mm_per_s": -0.35, "Vzz_1e21_V_per_m2": -4.48, "asymmetry": 0.97, "Vzz_axis": "at right angles to c (towards a neighbouring B)"}}}, "structure": {"cell": {"a": 4.125, "c": 4.08}, "sites": [["Zr", "1a", 0, 0, 0], ["Ru", "2e", 0, 0.5, 0.5], ["Ir", "1c", 0.5, 0.5, 0], ["B", "1d", 0.5, 0.5, 0.5]], "relaxed_in": "r²SCAN", "starting_structure": "a calculated one from the Alexandria database"}, "ground_state": {"method": "r²SCAN", "program": "dft", "energy_above_hull_meV_per_atom": 0, "magnetic_order": "none"}, "notes_on_the_results": {"notes": ["By Löwdin's projections, Ru's d orbitals hold 7.33 electrons, and dxy + dx²−y² − (dxz + dyz)/2 − dz² is +0.31, with z along the axis of Vzz. These counts move charge from anions to cations, so they compare only between sites with like neighbours, and to about 0.03 electron. A positive imbalance makes Vzz more positive, but uneven p orbitals, which aren't counted, often outweigh it."]}, "run_times": {"this_property": ["r²SCAN single point with electric field gradients, 2 runs (5 atoms): 16 s (2,662 k-points) and 25 s (5,488 k-points) on 4 vCPUs (AMD EPYC).", "r²SCAN single point (5 atoms, 1,296 k-points): 10 s on 4 vCPUs (AMD EPYC).", "Together these used 3.4 vCPU-minutes."]}}